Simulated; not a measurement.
{"formula": "Pb2ZnO2I2", "space_group": "C2/m", "property": "band gap", "method": {"name": "HSE06, without phonons or spin–orbit coupling, but for the values that name the coupling", "program": "dft", "known_error": "In our tests on ten halides of Tl or Pb, HSE06 without spin–orbit coupling missed the measured gap by 0.3 eV on average, either way."}, "notes": ["HSE06's band edges were sought on its k-mesh, at points where the ground state's bands lie at or near their edges, and where its own levels pointed to a narrower gap. So a place that symmetry doesn't fix is usually taken from those bands, and is only rough.", "The change that spin–orbit coupling makes to the gap is from HSE06 made self-consistent with it.", "In our tests on five halides of Tl or Pb, HSE06's gap with the coupling was 0.4 to 1.0 eV narrower than the measured one.", "Coordinates of k are in the reciprocal axes of the conventional cell."], "structure": {"cell": {"a": 11.802, "b": 4.025, "c": 8.26, "beta": 121.63}, "sites": [["Pb", "4i", 0.196, 0, 0.786], ["Zn", "2a", 0, 0, 0], ["O", "4i", 0.1768, 0, 0.055], ["I", "4i", 0.4316, 0, 0.68]], "relaxed_in": "r²SCAN+rVV10", "starting_structure": "a calculated one from the Alexandria database"}, "values": {"band_gap_eV": 3.13, "gap_type": "indirect", "valence_top_at": "zone-boundary point k = (1, 0, 0)", "conduction_bottom_at": "near k = (0, 0.36, 0)", "least_direct_gap_eV": 3.23, "least_direct_gap_at": "zone-boundary point k = (1, 0, −0.5)", "band_gap_with_spin_orbit_eV": 2.77, "least_direct_gap_with_spin_orbit_eV": 2.8}, "ground_state": {"method": "r²SCAN+rVV10", "program": "dft", "energy_above_hull_meV_per_atom": 52, "band_gap_eV": 2.58, "band_gap_with_spin_orbit_eV": 2.27, "magnetic_order": "none"}, "run_times": {"this_property": ["HSE06 single point with band energies, 2 runs (7 atoms): 16 s (72 k-points, bands at 6 k-points) and 19 s (24 k-points, bands at 2 k-points) on 16 vCPUs (Intel Xeon).", "HSE06+SOC single point with band energies (7 atoms, 24 k-points, bands at 2 k-points): 60 s on 16 vCPUs (Intel Xeon).", "Together these used 25 vCPU-minutes."]}}